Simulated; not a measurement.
{"formula": "MgAl2SiN4", "space_group": "I-42m", "property": "point defect", "of": {"defect": "Gd on Mg's site"}, "method": {"name": "r²SCAN supercell at one k-point, searched from several starting structures in PBEsol, relaxed in VASP, given its energies by single points in our DFT code, corrected for its size, and set against HSE06's band edges, with the 4f electrons of Gd held in the core, as many as Gd³⁺ has, but only in VASP", "program": "VASP 6.6.1 for the supercells' structures, with our DFT code for their energies, our DFT code for the band edges and the permittivity, and pydefect 0.10.1 for the correction", "known_error": "This sort of defect wasn't checked systematically, but donors' levels deeper than 0.1 eV were 0.4 eV from measured ones on average, and anion vacancies' 0.6 eV; any level at which the 4f shell of Gd gains or loses an electron is missing, and so is any charge that needs one; formation energies were 0.5 eV off for Schottky and Frenkel pairs, nearly all in halides, and a like calculation of neutral oxygen vacancies was 0.8 eV off. All those tests but the oxygen vacancies' had VASP's energies for the supercells, and not our DFT code's. The cells weren't relaxed again in our DFT code, which would usually change the energies only slightly."}, "notes": ["Charges from +1 to −1 were calculated, in a supercell of 80 atoms whose images lie 9.5 Å apart. There, at one mean-value k-point, away from Γ, VASP relaxed ten defect structures with PBEsol, and then, with r²SCAN, the best at each charge that the defect held. A relaxation stops, often at its first step in the second functional, once it is predicted to gain under 4 meV more in the first or 8 meV in the second, and that gain is counted. One that runs out of steps may have up to 50 meV left. The size correction (after Kumagai and Oba) uses a static permittivity of 7.8 to 8.6 by axis.", "Aligned by the mean electrostatic potential, HSE06's valence-band top lies 0.69 eV below r²SCAN's, and its conduction-band bottom 0.01 eV below r²SCAN's, whose gap is 3.80 eV with the supercell's settings. Unless it is said below, a deep level stays put while those edges move, so its depth changes by that edge's shift.", "The remaining notes are on the crystal's structure and ground state.", "The gap in r²SCAN is typically 20 to 30% too narrow, by our tests."], "caution": "Some of these results are doubtful; see the notes after them.", "structure": {"cell": {"a": 4.466, "c": 8.417}, "sites": [["Mg", "2a", 0, 0, 0], ["Al", "4d", 0, 0.5, 0.25], ["Si", "2b", 0, 0, 0.5], ["N", "8i", 0.2211, 0.2211, 0.3737]], "relaxed_in": "r²SCAN", "starting_structure": "a calculated one from the Alexandria database"}, "values": {"host_band_gap_eV": 4.48, "stable_charges": [1, 0], "further_charges_may_be_stable": true, "transition_levels": [{"charges": "+1/0", "above_valence_band_eV": 4.4, "below_conduction_band_eV": 0.08, "kind": "shallow donor"}], "formation_energy_with_fermi_level_at_valence_band_top_eV": {"+1": -1.3, "0": 3.1}, "formation_energy_with_fermi_level_in_mid_gap_eV": 0.94, "growth_for_these_energies": {"favours_the_defect": "most", "chemical_potentials_from_elements_at_0_K_eV": {"Gd": -1.37, "Mg": -0.76}, "in_equilibrium_with": ["the phases into which the crystal would decompose, in its place", "solid MgSiN₂ from the Materials Project", "solid GdN from the Materials Project", "solid GdSi (structure by analogy)", "solid Gd₃Si₆N₁₁ (structure by analogy)"]}}, "ground_state": {"method": "r²SCAN", "program": "our DFT code", "energy_above_hull_meV_per_atom": 43, "magnetic_order": "none"}, "notes_on_the_results": {"notes": ["The formation energies and levels are from single points in our DFT code with r²SCAN, at the same k-point, on the structures that VASP relaxed: the perfect cell's and the defect's at charges of +1 and −1. The elements' energies are our DFT code's too, as the chemical potentials are. The structures, the spins, the orbitals that decide which states count and the band masses are VASP's. So are r²SCAN's own gap and band edges above. Any other structure's energy is VASP's, plus the two codes' difference at the nearest of those charges. In our DFT code, Gd's seven 4f electrons are in the valence, with their spins parallel to any others.", "The level (+1/0) is shallow: no deeper state of its electron was found by a search that began in PBEsol, and a hydrogen-like model with a calculated band mass of 0.4 free-electron masses binds it by roughly 0.083 eV.", "At a charge of +1, it has 4 N at 2.21 Å, where Mg had 4 N at 2.06 Å.", "These energies put the crystal 43 meV per atom above its competing phases of other formulas, so it is taken as level with them, which narrows the chemical potentials' range or fixes them.", "In VASP the 4f electrons of Gd are held in the core, so any band edge, level or trapping that they would bring is left out. At a charge of −1 the extra electrons spread widely from each of the search's usual starting structures that settled in PBEsol, whose conduction band lies too low. So three distorted starting structures were relaxed again at a k-point where that band lies 0.84 eV higher. The lowest structure that kept those electrons localised wasn't the best at that charge back at the usual k-point. A DX centre isn't ruled out.", "With the Fermi level at the valence-band top, the formation energy is 8.54 eV at a charge of −1. By these runs that charge is never stable, and in a larger cell the defect may not keep it.", "N₂ is taken as no richer than at 1000 K and 1 bar, and all else is at 0 K. With the Fermi level less than 1.30 eV above the valence-band top its energy is below zero, so it would form until it had pushed the Fermi level back.", "Only the nearest neighbours are listed, so longer bonds may be left out. HSE06 often makes so wide a gap too narrow, by a few tenths of an eV or, in the widest, by over 2 eV, so levels may lie further from one edge or both than is given, and one just inside the true gap may be missed. The edges' error also passes into the formation energies of charged states, and of those with a shallow or localised carrier."]}, "run_times": {"this_property": ["Our DFT code, r²SCAN single point (8 atoms, 5×5×5 k-mesh): 6 s on 4 vCPUs (AMD EPYC).", "Our DFT code, HSE06 single point with band energies (8 atoms, 75 k-points, bands at 4 k-points): 20 s on 16 vCPUs (AMD EPYC).", "Our DFT code, r²SCAN single point with band energies (8 atoms, 245 k-points, bands at 4 k-points): 7 s on 4 vCPUs (AMD EPYC).", "Our DFT code, r²SCAN DFPT Γ-point phonons, permittivity and Born charges with their ground state (8 atoms, 5×5×5 k-mesh, further k-points of its own for the field's response): 16 s on 4 vCPUs (Intel Xeon 6975P-C).", "pydefect, finite-size charge corrections, 12 runs: 2 to 3 s each on 4 vCPUs (AMD EPYC), summing to 28 s.", "Our DFT code, r²SCAN single point, 4 runs (80 atoms, 1 k-point): from 15 s to 41 s (spin-polarised, charged cell) on 4 vCPUs (Intel Xeon), summing to 2.1 min.", "Its runs, timed or not, include those on the perfect crystal, and any on an element, but not those behind its hull of competing phases."]}}